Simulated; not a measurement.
{"formula": "La5MgRe3O16", "space_group": "P-1", "property": "surface energy and band edges", "of": {"face": "(1 0 0)", "terminations": ["O (out of 3 O), with O at 0.59 Å, O at 1.26 Å, La at 1.48 Å, LaRe at 1.67 Å, La at 1.85 Å, O at 2.07 Å, O at 2.74 Å, 2 O at 2.94 Å, 3 O at 3.36 Å and ReO at 4.21 Å beneath it as cut", "2 O, with 2 O (out of 3 O) at 0.43 Å, ReO at 1.26 Å and LaMg at 1.50 Å beneath it as cut"]}, "method": {"name": "r²SCAN on a slab, with HSE06 for the band edges that are marked so", "program": "dft"}, "notes": ["The cut isn't flat, but goes round some atoms.", "The slab's two sides differ, so its energy and stress are their means, and any pair of numbers is in the order of the terminations.", "The slab is bare and stoichiometric. A learned potential (PET-OMat) chose its cut and starting positions, from which r²SCAN relaxed it, with its middle held.", "The values leave out spin–orbit coupling.", "The remaining notes are on the crystal's structure and ground state.", "The magnetic orders were compared without spin–orbit coupling, which is strong on Re, and can change which is lowest.", "r²SCAN can choose the wrong magnetic order, or give one to a crystal that really has none."], "caution": "Some of these results are doubtful; see the notes after them.", "values": {"mean_surface_energy_J_per_m2": null, "ionisation_energy_eV": null, "electron_affinity_eV": null}, "structure": {"cell": {"a": 5.637, "b": 5.638, "c": 10.17, "alpha": 93.47, "beta": 93.28, "gamma": 90.87}, "sites": [["La", "1a", 0, 0, 0], ["La", "2i", 0.0325, 0.5066, 0.7036], ["La", "2i", 0.4857, 0.9738, 0.3036], ["Mg", "1h", 0.5, 0.5, 0.5], ["Re", "1b", 0, 0, 0.5], ["Re", "2i", 0.4447, 0.4439, 0.105], ["O", "2i", 0.0726, 0.0742, 0.6847], ["O", "2i", 0.1917, 0.28, 0.4639], ["O", "2i", 0.2249, 0.2207, 0.1749], ["O", "2i", 0.2289, 0.6956, 0.1341], ["O", "2i", 0.2961, 0.8002, 0.499], ["O", "2i", 0.2975, 0.7647, 0.8655], ["O", "2i", 0.3099, 0.3051, 0.935], ["O", "2i", 0.4581, 0.4577, 0.6987]], "relaxed_in": "r²SCAN", "starting_structure": "a measured one from the Crystallography Open Database", "slab": {"atoms": 150, "thickness_A": 16.9, "surface_cell": {"a": 11.28, "b": 11.33, "gamma": 63.7}}}, "ground_state": {"method": "r²SCAN", "program": "dft", "energy_above_hull_meV_per_atom": 9, "magnetic_order": "antiferromagnetic"}, "notes_on_the_results": {"notes": ["Those differ slightly, which adds to the error of any difference between the runs, and can by itself fail a check.", "The slab, or the cell that it's set against, may not have kept the crystal's state of spins and orbitals. So its figures are unreliable, and none is given as a value.", "The cut breaks 22.7 La–O (2.40 to 3.04 Å) and 3.5 Mg–O (2.06 to 2.12 Å) bonds per nm², besides 3.5 La–O (3.16 to 3.24 Å) contacts, for the two new faces together.", "The remaining notes are on the crystal's structure and ground state.", "Without a U, the gap in r²SCAN of a compound with moments on an open d shell can be several times too narrow."], "on_the_method": {"known_error": "None applies, since it gives no value."}}, "run_times": {"this_property": ["The learned potential PET-OMat, first guess at the structure, which DFT may not use (50 atoms): 9 s on 4 vCPUs (AMD EPYC).", "The learned potential PET-OMat, screening and relaxations of candidate slabs, 6 runs: from 11 s (at most 96 atoms) to 36 min (at most 200 atoms, 13 faces) on 16 vCPUs, summing to 60 min.", "r²SCAN relaxation in a fixed cell, 5 runs (spin-polarised, cell with vacuum): from 7.4 min (100 atoms, 4 k-points, 16 steps) to 19 min (100 atoms, 16 k-points, 6 steps) on 16 vCPUs, summing to 66 min.", "r²SCAN relaxation in a fixed cell, 2 runs (spin-polarised, cell with vacuum): 16 min (300 atoms, 3 k-points, 9 steps) and 68 min (150 atoms, 16 k-points, 19 steps) on 32 vCPUs (Intel Xeon).", "r²SCAN single point, 15 runs (spin-polarised): from 72 s (50 atoms, 54 k-points) to 38 min (150 atoms, 16 k-points, cell with vacuum) on 16 vCPUs, summing to 3.0 h.", "r²SCAN single point, 5 runs (spin-polarised, cell with vacuum): from 19 min (300 atoms, 8 k-points) to 74 min (150 atoms, 49 k-points) on 32 vCPUs (Intel Xeon), summing to 3.3 h.", "r²SCAN single point with band energies, 2 runs (spin-polarised, cell with vacuum): 26 min (300 atoms, 8 k-points, bands at 11 k-points) and 27 min (150 atoms, 25 k-points, bands at 14 k-points) on 32 vCPUs (Intel Xeon).", "r²SCAN single point with band energies, 3 runs (spin-polarised): from 34 s (50 atoms, 12 k-points, bands at 1 k-point) to 15 min (150 atoms, 16 k-points, bands at 20 k-points, cell with vacuum) on 16 vCPUs (Intel Xeon), summing to 18 min.", "r²SCAN single point, with its SCF unconverged (150 atoms, 49 k-points, spin-polarised, cell with vacuum): 6.8 h on 32 vCPUs (Intel Xeon).", "r²SCAN single point, out of memory (150 atoms, 49 k-points, spin-polarised, cell with vacuum): 6 s on 32 vCPUs (Intel Xeon).", "r²SCAN single point (150 atoms, 49 k-points, spin-polarised, cell with vacuum): 5.6 h on 32 vCPUs (Intel Xeon).", "HSE06 single point with band energies (50 atoms, 12 k-points, bands at 1 k-point, spin-polarised): 4.2 min on 32 vCPUs (Intel Xeon).", "HSE06 single point (100 atoms, 4 k-points, spin-polarised, cell with vacuum): 30 min on 16 vCPUs (Intel Xeon).", "HSE06 single point (100 atoms, 6 k-points, spin-polarised, cell with vacuum): 21 min on 32 vCPUs (Intel Xeon).", "Together these used 682 vCPU-hours.", "These runs were for 6 cuts of its faces together."]}}